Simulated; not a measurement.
{"formula": "Rb6Si10O23", "space_group": "P-62m", "property": "electric field gradients and quadrupole couplings", "method": {"name": "r²SCAN", "program": "dft", "known_error": "In our tests on 74 crystals, 83 quadrupole couplings of various elements lay typically 10% from the measured ones, and within 25% four times in five, though small ones can be far off."}, "notes": ["The gradients are for atoms at rest. Vzz is the tensor's principal value of largest size. A coupling is the size of eQVzz/h, for the isotope's tabulated quadrupole moment Q (Stone, IAEA, INDC(NDS)-0833, 2021). A site's number counts its element's sites in the structure's order.", "The remaining notes are on the crystal's structure and ground state.", "A real form can lie above another if it is made at high pressure or temperature. DFT can also misrank two forms, as r²SCAN puts rutile above anatase, and hcp Co above bcc.", "The gap in r²SCAN is typically 20 to 30% too narrow, by our tests."], "values": {"sites": {"Rb1": {"Vzz_1e21_V_per_m2": 6.01, "asymmetry": 0.51, "Vzz_axis": "at right angles to c", "isotope": "87Rb", "quadrupole_coupling_size_MHz": 19.4, "highest_NQR_line_MHz": 10.1}, "Rb2": {"Vzz_1e21_V_per_m2": 3.18, "asymmetry": 0.12, "Vzz_axis": "at right angles to c (towards a neighbouring O)", "isotope": "87Rb", "quadrupole_coupling_size_MHz": 10.3, "highest_NQR_line_MHz": 5.14}, "Si1": {"Vzz_1e21_V_per_m2": 0.71, "asymmetry": 0.0}, "Si2": {"Vzz_1e21_V_per_m2": -5.08, "asymmetry": 0.11}, "O1": {"Vzz_1e21_V_per_m2": 9.48, "asymmetry": 0.0, "isotope": "17O", "quadrupole_coupling_size_MHz": 5.87, "highest_NQR_line_MHz": 1.76}, "O2": {"Vzz_1e21_V_per_m2": 9.06, "asymmetry": 0.14, "isotope": "17O", "quadrupole_coupling_size_MHz": 5.61, "highest_NQR_line_MHz": 1.68}, "O3": {"Vzz_1e21_V_per_m2": 3.68, "asymmetry": 0.47, "isotope": "17O", "quadrupole_coupling_size_MHz": 2.28, "highest_NQR_line_MHz": 0.657}, "O4": {"Vzz_1e21_V_per_m2": 7.93, "asymmetry": 0.34, "isotope": "17O", "quadrupole_coupling_size_MHz": 4.91, "highest_NQR_line_MHz": 1.44}}}, "structure": {"cell": {"a": 9.551, "c": 8.225}, "sites": [["Rb", "3f", 0.2387, 0, 0], ["Rb", "3g", 0.2525, 0, 0.5], ["Si", "4h", "1/3", "2/3", 0.1956], ["Si", "6i", 0.6037, 0, 0.3025], ["O", "2c", "1/3", "2/3", 0], ["O", "3g", 0.6166, 0, 0.5], ["O", "6i", 0.752, 0, 0.2219], ["O", "12l", 0.1502, 0.5706, 0.2603]], "relaxed_in": "r²SCAN", "starting_structure": "a calculated one from the Materials Project"}, "ground_state": {"method": "r²SCAN", "program": "dft", "energy_above_hull_meV_per_atom": 19, "magnetic_order": "none"}, "notes_on_the_results": {"notes": ["The remaining notes are on the crystal's structure and ground state.", "Another structure of this formula, a measured one (COD 1528018) in space group Amm2, lies 19 meV per atom below the crystal."]}, "run_times": {"this_property": ["r²SCAN single point with electric field gradients (39 atoms, 80 k-points): 19 s on 16 vCPUs (AMD EPYC)."]}}